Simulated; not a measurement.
{"formula": "Ca2SnO2S2", "space_group": "C2/m", "property": "refractive index and optical absorption", "method": {"name": "r²SCAN by independent particles, moved to HSE06's gap, without excitons, local fields, phonons or spin–orbit coupling", "program": "dft", "known_error": "In our tests on 54 crystals with direct gaps over 1.2 eV, it missed the refractive index measured below the gap by 3% on average, while Abbe numbers were about a quarter too high, and absorption near the edge was often only half the measured."}, "notes": ["The onsets share the error of HSE06's gap. In our tests on 150 semiconductors to which it gave 1 to 4 eV, HSE06 missed the measured gap by 0.3 eV on average, and was up to about 1 eV too narrow in ionic ones.", "Coordinates of k are in the reciprocal axes of the conventional cell.", "The remaining notes are on the crystal's structure and ground state.", "The gap in r²SCAN is typically 20 to 30% too narrow, by our tests."], "values": {"refractive_index_at_long_wavelengths": 2.18, "electronic_permittivity": 4.77, "refractive_index_at_589_nm": 2.26, "refractive_index_at_589_nm_by_polarisation": {"at 21° from a": 2.14, "at 12° from c": 2.29, "along b": 2.36}, "birefringence_at_long_wavelengths": 0.182, "birefringence_at_589_nm": 0.217, "abbe_number": 20, "onset_of_direct_absorption_at_1_per_μm_eV": 3.98, "onset_above_band_gap_eV": 0.57, "onset_of_direct_absorption_at_10_per_μm_eV": 4.33, "direct_absorption_at_589_nm_per_μm": 0, "efficiency_of_an_ideal_solar_cell_0.5_μm_thick_by_direct_absorption_percent": 0.4}, "structure": {"cell": {"a": 11.977, "b": 3.708, "c": 6.76, "beta": 122.36}, "sites": [["Ca", "4i", 0.1956, 0, 0.7405], ["Sn", "2a", 0, 0, 0], ["O", "4i", 0.1849, 0, 0.0724], ["S", "4i", 0.436, 0, 0.6849]], "relaxed_in": "r²SCAN", "starting_structure": "a calculated one from the Alexandria database"}, "ground_state": {"method": "r²SCAN", "program": "dft", "energy_above_hull_meV_per_atom": 64, "magnetic_order": "none"}, "notes_on_the_results": {"notes": ["Every transition is moved up by 0.65 eV, which makes the least direct gap 3.42 eV, as in HSE06. That is also its band gap, to within 0.02 eV.", "The transition across r²SCAN's least direct gap, at the zone-boundary point k = (0.5, 0.5, 0), is forbidden or nearly so: its Kane energy 2|p|²/m is under 0.01 eV. The first transition at that point whose mean Kane energy is 1 eV or more lies 2.78 eV higher.", "Direct absorption that is under 1 per μm, but can still matter in a thick piece, begins at the least direct gap of 3.42 eV.", "Some polarisation reaches 1 per μm at 3.95 eV, and at 4.09 eV all of them do, a spread of 0.14 eV. The first polarisation lies at 26° from c and the last at 49° from c, 75° apart.", "Up to 10 eV, the mean ε₂, smoothed, has peaks of 4.0 at 4.9 eV and 13 at 7.4 eV."]}, "run_times": {"this_property": ["HSE06 single point with band energies (7 atoms, 72 k-points, bands at 5 k-points): 21 s on 16 vCPUs (AMD EPYC).", "r²SCAN single point with independent-particle optics, 2 runs (7 atoms, 135 k-points): 8 s (1 k-point for the optics, 23 empty bands) and 4.0 min (36 empty bands) on 4 vCPUs (AMD EPYC).", "Together these used 22 vCPU-minutes."]}}